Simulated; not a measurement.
{"formula": "AgZn3(CO3)4", "space_group": "C2", "property": "lattice thermal conductivity", "of": {"temperature_K": 300}, "method": {"name": "the phonons' Boltzmann equation with three-phonon, four-phonon and isotope scattering but none by spins, and wave-like tunnelling between branches, on forces from r²SCAN", "program": "The DFT code, phono3py 4.13 and FourPhonon 1.3, with our own scripts for the force constants", "known_error": "In our test of r²SCAN near 300 K on 44 crystals that are bonded in three dimensions, it lay typically 13% above single crystals' measured values and 50% above polycrystals', and one in ten was off by a factor of 2. None of those was a metal or a magnet, or held hydrogen."}, "notes": ["The crystal is taken as perfectly ordered, and any mixing of its elements on one kind of site, as in a solid solution, would usually lower the conductivity, and greatly if their masses differ widely.", "The conductivity is a mean over directions, for the perfect lattice as it is at 0 K, whether or not that survives to this temperature.", "The forces are those of the antiferromagnetic state that was calculated, at 0 K. Heat that the spins carry is left out, and so is their scattering of phonons. That scattering would lower the lattice's part, above all where the spins are disordered. In our test at 300 K, MnF₂, MnO and MnTe, and NiO and Fe₂O₃ with a U, came out at 0.7 to 1.4 times their measured conductivities, but Cr₂O₃ at 3.4 times.", "The strongest bonds set the cubic forces' share, which says little of a loosely held atom.", "The carriers' medians are weighted by the heat that each mode carries, and that of the free path needn't be the product of the other two. These medians follow whichever modes still carry the heat, so more scattering can raise them.", "Branches are counted from the lowest at each wavevector.", "The phonons' mesh has 350 wavevectors, and a listed mode's share of the heat is that of all its equivalent wavevectors together. The modes nearest Γ also stand for the longer waves that the mesh misses, so their shares, and those of the lowest frequencies, depend on the mesh.", "Tunnelling between branches is in the conductivity, and is left out of the shares of the heat and of the medians.", "An element's sites are numbered in the order in which the structure lists them.", "The heat capacity and the diffusivity too are the vibrations' alone.", "Wavevectors q are in the reciprocal axes of the conventional cell.", "The remaining notes are on the crystal's structure and ground state.", "r²SCAN can choose the wrong magnetic order, or give one to a crystal that really has none."], "caution": "Some of these results are doubtful; see the notes after them.", "values": {"conductivity_W_per_m_K": 2.3, "conductivity_by_axis_W_per_m_K": {"a": 2.4, "b": 2.0, "c": 2.7}, "principal_conductivities_W_per_m_K": [2.0, 2.2, 2.8], "isotopically_pure_conductivity_W_per_m_K": 2.3, "conductivity_in_100_nm_grains_W_per_m_K": 1.8, "conductivity_by_axis_within_one_100_nm_grain_W_per_m_K": {"a": 1.9, "b": 1.7, "c": 2.1}, "frequency_below_which_heat_is_carried_in_100_nm_grains_cm-1": {"50%": 60, "90%": 182}, "percent_of_heat_by_the_lowest_three_branches_in_100_nm_grains": 71, "lattice_thermal_diffusivity_mm2_per_s": 0.89, "isochoric_heat_capacity_MJ_per_m3_K": 2.61, "heat_carriers": {"median_free_path_nm": 20, "median_speed_km_per_s": 2.8, "median_lifetime_ps": 5.7, "percent_of_heat_capacity_that_carries_half_the_heat": 0.44}, "frequency_below_which_heat_is_carried_cm-1": {"50%": 52, "90%": 157}, "percent_of_heat_by_frequency_cm-1": {"0 to 25": 7, "25 to 50": 38, "50 to 75": 30, "75 to 100": 6, "100 to 125": 6, "125 to 150": 3, "150 to 175": 2, "175 to 200": 2, "200 to 225": 1, "over 225": 5}, "percent_of_heat_by_branch": {"1": 31, "2": 27, "3": 19, "4": 2, "5": 3, "6": 2, "7 to 60": 16}, "modes_that_carry_the_most_heat": [{"branch": 1, "at": "q = (0, 0, 1/7)", "equivalent_wavevectors": 2, "frequency_cm-1": 23, "speed_km_per_s": 3.0, "lifetime_ps": 53, "percent_of_heat": 5.5}, {"branch": 2, "at": "q = (0, 0, 1/7)", "equivalent_wavevectors": 2, "frequency_cm-1": 28, "speed_km_per_s": 3.2, "lifetime_ps": 38, "percent_of_heat": 4.5}, {"branch": 3, "at": "q = (1/5, 0, 0)", "equivalent_wavevectors": 2, "frequency_cm-1": 51, "speed_km_per_s": 5.1, "lifetime_ps": 12, "percent_of_heat": 4.1}, {"branch": 1, "at": "q = (1/5, 1/5, 0)", "equivalent_wavevectors": 4, "frequency_cm-1": 33, "speed_km_per_s": 2.8, "lifetime_ps": 26, "percent_of_heat": 4.1}, {"branch": 2, "at": "q = (1/5, 1/5, 0)", "equivalent_wavevectors": 4, "frequency_cm-1": 38, "speed_km_per_s": 2.9, "lifetime_ps": 22, "percent_of_heat": 3.8}, {"branch": 3, "at": "q = (0, 1/5, 0)", "equivalent_wavevectors": 2, "frequency_cm-1": 46, "speed_km_per_s": 5.9, "lifetime_ps": 10, "percent_of_heat": 3.4}, {"branch": 2, "at": "q = (1/5, 0, 0)", "equivalent_wavevectors": 2, "frequency_cm-1": 29, "speed_km_per_s": 3.2, "lifetime_ps": 23, "percent_of_heat": 3.1}, {"branch": 3, "at": "q = (0, 0, 1/7)", "equivalent_wavevectors": 2, "frequency_cm-1": 52, "speed_km_per_s": 6.2, "lifetime_ps": 5.7, "percent_of_heat": 2.5}], "heat_capacity_weighted_anharmonic_linewidth_percent_of_frequency": 3.6, "cubic_forces_at_classical_thermal_displacements_percent_of_harmonic": 13, "four_phonon_percent_of_heat_carrying_phonons_scattering": 10, "tunnelling_percent_of_conductivity": 21}, "structure": {"cell": {"a": 7.544, "b": 9.538, "c": 6.074, "beta": 111.56}, "sites": [["Ag", "2a", 0, 0, 0], ["Zn", "2a", 0, 0.4287, 0], ["Zn", "4c", 0.2295, 0.737, 0.5351], ["C", "2b", 0, 0.0052, 0.5], ["C", "2b", 0, 0.4671, 0.5], ["C", "4c", 0.2295, 0.6998, 0.0417], ["O", "2b", 0, 0.6017, 0.5], ["O", "2b", 0, 0.8721, 0.5], ["O", "4c", 0.0673, 0.3997, 0.3649], ["O", "4c", 0.0803, 0.0729, 0.3785], ["O", "4c", 0.1774, 0.766, 0.1881], ["O", "4c", 0.2035, 0.265, 0.0952], ["O", "4c", 0.2189, 0.5636, 0.0276]], "relaxed_in": "r²SCAN", "starting_structure": "a calculated one from the Alexandria database"}, "ground_state": {"method": "r²SCAN", "program": "dft", "energy_above_hull_meV_per_atom": 35, "magnetic_order": "antiferromagnetic", "kind_of_order_is_decided_in_this_method": false}, "notes_on_the_results": {"notes": ["The force constants were fitted to the forces in 70 randomly displaced supercells, without the long-range forces of Born charges, which couldn't be calculated.", "The direction of the lowest principal value lies along b.", "The conductivity would be 9% higher without four-phonon scattering, and unchanged in the relaxation-time approximation.", "Our own correction for the longest sound waves, which phono3py's mesh samples poorly, gives 16% of the conductivity.", "The grains' walls are taken to scatter every phonon. The conductivity in grains includes 0.48 W/(m K) of tunnelling, which was calculated again with the walls' scattering added to the modes' widths. The values by axis within one grain include tunnelling.", "Tunnelling isn't calculated again for the mean values without four-phonon scattering and with one isotope of each element, but is held at 0.48 W/(m K).", "By the fitted force constants, the lowest optical mode at Γ is 76 cm⁻¹, with 39% of its kinetic energy on Ag, 37% on Zn (25% on Zn2 and 11% on Zn1) and 23% on O; and the lowest mode of the waves that double the cell, at q = (1/2, 1/2, 0), is 62 cm⁻¹, moving the atoms mostly along c, with 46% of its kinetic energy on Ag, 25% on Zn (18% on Zn2) and 24% on O. A mode can be low because its atoms are heavy, so these shares needn't show which atom is held most loosely.", "A separate calculation of its harmonic spectrum, by frozen waves, found no imaginary mode at its own wavevectors.", "The remaining notes are on the crystal's structure and ground state.", "The crystal's relaxation began in space group R32 with 20 atoms in the primitive cell, and didn't keep that symmetry.", "The magnetic order is undecided, since the states that were compared may fill their orbitals differently.", "Against the structure on which the magnetic orders were first compared, the lowest one's relaxation shifts atoms by up to 0.25 Å.", "Without a U, the gap in r²SCAN of a compound with moments on an open d shell can be several times too narrow."]}, "run_times": {"this_property": ["Drawing of randomly displaced supercells: 5 s on 4 vCPUs (AMD EPYC).", "r²SCAN single point, 74 runs (spin-polarised): from 57 s (120 atoms, 12 k-points) to 8.6 min (200 atoms, 36 k-points) on 16 vCPUs (AMD EPYC), summing to 4.0 h.", "PBEsol+U single point, 2 runs (40 atoms, 24 k-points, spin-polarised): 30 to 31 s each on 4 vCPUs (AMD EPYC).", "PBEsol+U single point, 2 runs: 16 s (20 atoms, 420 k-points) and 33 s (40 atoms, 256 k-points) on 16 vCPUs (AMD EPYC).", "PBEsol+U search for the lowest filling of the orbitals (40 atoms, 9 k-points, spin-polarised, light settings): 38 s on 4 vCPUs (AMD EPYC).", "PBEsol+U relaxation, 2 runs (40 atoms, 108 k-points, spin-polarised, 8 steps): 80 s to 3.0 min each on 16 vCPUs (AMD EPYC).", "PBEsol+U single point with band energies (20 atoms, 420 k-points, bands at 329 k-points): 39 s on 16 vCPUs (AMD EPYC).", "phono3py and FourPhonon, phonon Boltzmann transport with three-phonon scattering and randomly sampled four-phonon processes, after a fit of force constants to given forces (20 atoms, 350 three-phonon q-points): 14 min on 16 vCPUs (AMD EPYC).", "Together these used 69 vCPU-hours."]}}